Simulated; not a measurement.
{"series": "Capture at the levels of Zn_Ga–Zn_Ga in wurtzite GaN", "what_changes": "the charge", "about": "These values are gathered from the members' own records, and the series may have further members that aren't given here. A pair of members is compared in the methods that have both. The methods disagree on it if two put it in opposite orders, each by more than any stated margin, and it's otherwise too close to tell if one is within that margin. Signs are counted likewise. A percentage is null where the mean size is within the margin. Agreement between methods doesn't show that they're right.", "quantities": [{"quantity": "the level above the valence band, in eV", "methods_and_checks": ["DFT, in supercells of 120 to 224 sites, with the screened hybrid HSE06, r²SCAN with 1/ε∞ of exact exchange (DD-r²SCAN), the middle-range hybrid HISS and plain r²SCAN. Each has its own band edges and its own curves, along the line between the two charges' minima. A small v is a vacancy. HSE06's levels passed their lab check, missing 55 measured ones, mostly in Si, Ge and GaN, by 0.13 eV on average (10% of the gap), while HISS's and r²SCAN's failed it. HSE06's differences within a host missed by 0.14 eV, nearly their own mean size, its only three in oxides were about 0.4 eV too shallow, and no gate oxide or silicon nitride was checked."], "members": [{"member": "(0/-1)", "note": "Its own record has further notes.", "HSE06": 0.24, "DD-r²SCAN": 0.43, "HISS": 0.51, "r²SCAN": 0.19}, {"member": "(-1/-2)", "note": "Its own record has further notes.", "HSE06": 1.13, "DD-r²SCAN": 1.39, "HISS": 1.44, "r²SCAN": 0.85}], "agreement": {"margin": 0.03, "all methods": {"on_each_member's_sign": {"disagree": 0}, "on_each_pair's_order": {"disagree": 0}}, "DD-r²SCAN against HSE06": {"on_each_member's_sign": {"disagree": 0}, "on_each_pair's_order": {"disagree": 0}, "mean_difference": 0.225, "mean_absolute_difference_as_percent_of_the_mean_size": 32.8, "mean_absolute_difference_in_changes_between_members_as_percent_of_their_mean_size": 7.9}, "HISS against HSE06": {"on_each_member's_sign": {"disagree": 0}, "on_each_pair's_order": {"disagree": 0}, "mean_difference": 0.29, "mean_absolute_difference_as_percent_of_the_mean_size": 42.3, "mean_absolute_difference_in_changes_between_members_as_percent_of_their_mean_size": 4.5}, "r²SCAN against HSE06": {"on_each_member's_sign": {"disagree": 0}, "on_each_pair's_order": {"disagree": 0}, "mean_difference": -0.165, "mean_absolute_difference_as_percent_of_the_mean_size": 24.1, "mean_absolute_difference_in_changes_between_members_as_percent_of_their_mean_size": 25.8}}}, {"quantity": "the mean of the two charges' relaxation energies, in eV", "methods_and_checks": ["DFT, in supercells of 120 to 224 sites, with the screened hybrid HSE06, r²SCAN with 1/ε∞ of exact exchange (DD-r²SCAN), the middle-range hybrid HISS and plain r²SCAN. Each has its own band edges and its own curves, along the line between the two charges' minima. A small v is a vacancy. These missed their lab check: 20 in HSE06, mostly in GaN, were too large by 0.17 eV on average (53% of their mean), as an offset and not a factor, though changes within a host were good to 28%."], "members": [{"member": "(0/-1)", "note": "Its own record has further notes. HISS's rests on an extended curve.", "HSE06": 0.17, "DD-r²SCAN": 0.18, "HISS": 0.8, "r²SCAN": 0.16}, {"member": "(-1/-2)", "note": "Its own record has further notes.", "HSE06": 0.43, "DD-r²SCAN": 0.47, "HISS": 0.64, "r²SCAN": 0.27}], "agreement": {"margin": 0.03, "all methods": {"on_each_member's_sign": {"disagree": 0}, "on_each_pair's_order": {"agree": 0}}, "DD-r²SCAN against HSE06": {"on_each_member's_sign": {"disagree": 0}, "on_each_pair's_order": {"disagree": 0}, "mean_difference": 0.025, "mean_absolute_difference_as_percent_of_the_mean_size": 8.3, "mean_absolute_difference_in_changes_between_members_as_percent_of_their_mean_size": 11.5}, "HISS against HSE06": {"on_each_member's_sign": {"disagree": 0}, "on_each_pair's_order": {"agree": 0}, "mean_difference": 0.42, "mean_absolute_difference_as_percent_of_the_mean_size": 140.0, "mean_absolute_difference_in_changes_between_members_as_percent_of_their_mean_size": 161.5}, "r²SCAN against HSE06": {"on_each_member's_sign": {"disagree": 0}, "on_each_pair's_order": {"disagree": 0}, "mean_difference": -0.085, "mean_absolute_difference_as_percent_of_the_mean_size": 28.3, "mean_absolute_difference_in_changes_between_members_as_percent_of_their_mean_size": 57.7}}}, {"quantity": "the classical barrier to capturing an electron, in eV, where the level is in the gap and the curves give one under 2.5", "methods_and_checks": ["DFT, in supercells of 120 to 224 sites, with the screened hybrid HSE06, r²SCAN with 1/ε∞ of exact exchange (DD-r²SCAN), the middle-range hybrid HISS and plain r²SCAN. Each has its own band edges and its own curves, along the line between the two charges' minima. A small v is a vacancy. These missed their lab check: half of 16 in HSE06 were 0.12 to 2.3 eV where the measured activation energy is under 0.09, so a high one doesn't show that the real capture is slow."], "members": [{"member": "(0/-1)", "note": "Its own record has further notes. HSE06's is over 2.5. HISS's rests on an extended curve."}, {"member": "(-1/-2)", "note": "Its own record has further notes."}]}, {"quantity": "the classical barrier to capturing a hole, in eV, where the level is in the gap and the curves give one under 2.5", "methods_and_checks": ["DFT, in supercells of 120 to 224 sites, with the screened hybrid HSE06, r²SCAN with 1/ε∞ of exact exchange (DD-r²SCAN), the middle-range hybrid HISS and plain r²SCAN. Each has its own band edges and its own curves, along the line between the two charges' minima. A small v is a vacancy. These missed their lab check: half of 16 in HSE06 were 0.12 to 2.3 eV where the measured activation energy is under 0.09, so a high one doesn't show that the real capture is slow."], "members": [{"member": "(0/-1)", "note": "Its own record has further notes. HSE06's, DD-r²SCAN's, HISS's and r²SCAN's rest on an extended curve.", "HSE06": 0.01, "HISS": 0.01, "r²SCAN": 0.0}, {"member": "(-1/-2)", "note": "Its own record has further notes. HSE06's, DD-r²SCAN's, HISS's and r²SCAN's rest on an extended curve."}]}]}